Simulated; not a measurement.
{"formula": "MgZn3Te4", "space_group": "I-42m", "property": "Raman spectrum", "method": {"name": "harmonic modes at Γ, from force constants by displacements in r²SCAN+rVV10, and Born charges and Raman tensors by perturbation theory in r²SCAN, with Placzek's formula for a powder's areas at 532 nm and 300 K, off resonance", "program": "The DFT code, with our own scripts for the modes, their symmetries and their areas", "known_error": "In our tests on 40 insulators, half of 110 measured Raman lines were met within 1.4%, and nine in ten within 7%; the line of largest area was the one that is measured strongest in 8 of 10 crystals (whose spectra we took from memory), and no efficiency was set against a measured one."}, "notes": ["Strongest means of largest area. Widths aren't calculated, and a narrow line may stand taller.", "Only a few kinds of bond are examined in naming a mode's motion, so it may also stretch others.", "The values leave out spin–orbit coupling.", "The remaining notes are on the crystal's structure and ground state.", "The gap in r²SCAN+rVV10 is typically 20 to 30% too narrow, by our tests.", "With spin–orbit coupling a gap in r²SCAN+rVV10 is usually too narrow, so it needn't be nearer the real one than the gap without."], "caution": "Some of these results are doubtful; see the notes after them.", "values": {"lines_allowed_by_symmetry": 14, "strongest_line_cm-1": 75, "strongest_line_percent_of_area": 39, "strongest_line_efficiency_1e-9_per_cm_per_sr": 63, "total_efficiency_1e-9_per_cm_per_sr": 160, "lines": [{"frequency_cm-1": 55, "symmetry": "E", "area_percent_of_strongest": 56, "kinetic_energy_and_motion": "Te 61%, Zn 34%"}, {"frequency_cm-1": 66, "symmetry": "B1", "area_percent_of_strongest": 9, "kinetic_energy_and_motion": "Zn 55%, Te 45%"}, {"frequency_cm-1": 74, "symmetry": "B2", "area_percent_of_strongest": 31, "kinetic_energy_and_motion": "Te 63%, Zn 26%"}, {"frequency_cm-1": 75, "symmetry": "E", "area_percent_of_strongest": 100, "kinetic_energy_and_motion": "Te 63%, Zn 34%"}, {"frequency_cm-1": 127, "symmetry": "A1", "area_percent_of_strongest": 5, "kinetic_energy_and_motion": "Te 100%"}, {"frequency_cm-1": 140, "symmetry": "A1", "area_percent_of_strongest": 17, "kinetic_energy_and_motion": "Te 100%"}, {"frequency_cm-1": 165, "symmetry": "E", "area_percent_of_strongest": 6, "kinetic_energy_and_motion": "Zn 87%; stretches Zn–Te"}, {"frequency_cm-1": 172, "symmetry": "E", "area_percent_of_strongest": "<1", "kinetic_energy_and_motion": "Zn 58%, Te 42%; stretches Zn–Te"}, {"frequency_cm-1": 173, "symmetry": "B1", "area_percent_of_strongest": 20, "kinetic_energy_and_motion": "Te 55%, Zn 45%; stretches Zn–Te"}, {"frequency_cm-1": 175, "symmetry": "E", "area_percent_of_strongest": 3, "kinetic_energy_and_motion": "Zn 60%, Te 40%; stretches Zn–Te"}, {"frequency_cm-1": 176, "symmetry": "B2", "area_percent_of_strongest": 3, "kinetic_energy_and_motion": "Zn 79%, Te 21%; stretches Zn–Te"}, {"frequency_cm-1": 184, "symmetry": "B2", "area_percent_of_strongest": 2, "kinetic_energy_and_motion": "Zn 65%, Te 35%; stretches Zn–Te"}, {"frequency_cm-1": 260, "symmetry": "E", "area_percent_of_strongest": 3, "kinetic_energy_and_motion": "Mg 88%; stretches Mg–Te"}, {"frequency_cm-1": 265, "symmetry": "B2", "area_percent_of_strongest": "<1", "kinetic_energy_and_motion": "Mg 86%; stretches Mg–Te"}], "optical_modes_by_where_symmetry_allows_them": {"Raman": "2A1 + 2B1", "Raman and infrared": "4B2 + 6E", "neither Raman nor infrared": "A2"}, "mean_electronic_permittivity": 6.99}, "structure": {"cell": {"a": 6.179, "c": 12.318}, "sites": [["Mg", "2a", 0, 0, 0], ["Zn", "2b", 0, 0, 0.5], ["Zn", "4d", 0, 0.5, 0.25], ["Te", "8i", 0.2409, 0.2409, 0.3713]], "relaxed_in": "r²SCAN+rVV10", "starting_structure": "a calculated one from the Alexandria database"}, "ground_state": {"method": "r²SCAN+rVV10", "program": "dft", "energy_above_hull_meV_per_atom": 14, "magnetic_order": "none"}, "notes_on_the_results": {"notes": ["A spectrum might not resolve the strongest and the line at 74.4 cm⁻¹. As one line, they would have an efficiency of 82.7 × 10⁻⁹ per cm and steradian, but only vibrations that symmetry makes equal count as one line here.", "For the three strongest lines, the sites with at least 15% of the kinetic energy are: Te (63%) and Zn2 (22%) in the E line at 75 cm⁻¹; Te (61%) and Zn2 (22%) in the E line at 55 cm⁻¹; Te (63%) and Zn1 (26%) in the B2 line at 74 cm⁻¹. An element's sites are numbered in the structure's order.", "With a least direct gap of only 2.01 eV in r²SCAN+rVV10, the Raman strengths are rough, and in our test a gap of 1.2 eV gave ZnO the wrong strongest line. They grow fast as a gap narrows, so any error in the gap shows in them, and a laser of 2.33 eV that is near the real gap, or above it, gives other strengths, by resonance.", "Polar modes are given at their transverse frequencies, with only the Raman area that is scattered within about 15 cm⁻¹ of those. Their longitudinal and oblique waves scatter at other frequencies, up to 277 cm⁻¹, and are left out of the lines, the total and the shares.", "A separate calculation of its harmonic spectrum, by frozen waves, found no imaginary mode at its own wavevectors."]}, "run_times": {"this_property": ["r²SCAN+rVV10 finite-difference Γ-point phonons with their ground state (8 atoms, 75 k-points): 35 s on 16 vCPUs (AMD EPYC).", "r²SCAN DFPT permittivity and Born charges with their ground state (8 atoms, 75 k-points, 7×7×7 k-mesh for the density and further k-points of its own for the field's response): 39 s on 16 vCPUs (AMD EPYC).", "r²SCAN DFPT Raman tensors and χ⁽²⁾ with their ground state (8 atoms, 4×4×4 k-mesh, 6×6×6 k-mesh for the density and further k-points of its own for the field's response): 6.3 min on 16 vCPUs (AMD EPYC).", "Together these used 2.0 vCPU-hours."]}}